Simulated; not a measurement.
{"material": "amorphous SiO₂/largely crystalline HfO₂ with an oxide layer of 75% Sr and 25% In", "family": "dipole layers between amorphous silica and largely crystalline hafnia", "design": {"dopant": "Sr", "codopant": "In", "share": 25}, "added_cations_1e14_per_cm2": {"In": 1.81, "Sr": 5.44}, "method": "Learned potentials made this structure. NEP89 quenched the two films, and PET-MAD relaxed them, and then, with every mass set to 25 u, melted the middle of the stack at 5000 K, held it at 3200 K for 4.5 ps, cooled it to 1400 K in 9 ps and then to 100 K, and relaxed it. r²SCAN at 500 eV (PAW, Γ point, dipole correction) then relaxed it for up to 12 steps, towards 0.12 eV/Å. Atoms tagged 0 stayed where the potentials put them, and those tagged 2 moved as one body. The undoped stacks' and crystalline oxides' values were calculated beforehand in the DFT code, with the same PAW files. A threshold shift is the vacuum step of a blank, which is the same stack with a layer of HfO₂, less this stack's.", "check_against_measurements": "This method missed its check: for six elements, differences between mean shifts were 0.32 V off, where 0.25 was allowed and predicting no change gives 0.44. That supports a large change's direction, and not its size. The other quantities are unchecked. No measured shift was compared for In. Measured with Sr alone, in other stacks: the most negative of five caps of unknown dose (Kirsch et al., Applied Physics Letters, 2008), whose shifts were 0.25 to 0.6 V in size (Sivasubramani et al., VLSI Symposium 2007).", "limits": "There is no silicon channel, gate metal or fixed charge, and the layer was put at the interface by hand. The potentials have no explicit long-range electrostatics. PET-MAD's energies favour large dipoles more than r²SCAN's do, so it probably exaggerates differences between layers. The slab's free faces can set its gap. The melt's height is fixed by an assumed volume for each oxide, which the added thickness mostly repeats.", "note": "This is one small glass. Its step scatters from glass to glass by 0.6 to 1.2 V, depending on the layer, so only the mean of many is a prediction. A state's shares are as the DFT code divides it among the atoms, and another division would give other shares.", "zero_of_the_shifts": "The blank only adds HfO₂ to HfO₂, which should shift nothing, yet its vacuum step lies 0.26 ± 0.05 V from that of the stack with no layer, for an unknown cause. So the zero of these shifts is unsure by about that much, and those from the blank were mostly more negative than the measured ones.", "threshold_shift_of_all_cells_V": {"mean": -1.067, "standard_error": 0.08, "cells": 127, "mean_from_the_stack_with_no_layer": -0.805}, "r2SCAN": {"vacuum_step_hafnia_less_silica_eV": -0.421, "slab_gap_eV": 3.29, "highest_filled_state_shares": {"Si": 0.0, "O": 0.95, "Hf": 0.05, "Sr": 0.0, "In": 0.0}, "lowest_empty_state_shares": {"Si": 0.05, "O": 0.59, "Hf": 0.05, "Sr": 0.1, "In": 0.21}, "threshold_shift_V": -1.42, "largest_force_left_eV_per_angstrom": 0.036, "dopants": {"In": {"effective_coordination_number": 4.84, "oxygen_bond_angstrom": 2.131, "share_of_its_oxygens_on_Si": 0.25, "share_of_its_oxygens_on_Hf": 0.62}, "Sr": {"effective_coordination_number": 4.67, "oxygen_bond_angstrom": 2.513, "share_of_its_oxygens_on_Si": 0.52, "share_of_its_oxygens_on_Hf": 0.48}}, "Si_O_Si_bridges": 44, "oxygens_on_one_Si": 8, "O_O_bonds": 0}, "structure_from_the_learned_potentials": {"cell_angstrom": [10.5, 10.5, 29.0], "elements": "Si O O O O Si Si O O O Si O Si O O Si Si O Si Si O O O O O O O Si O O Si O O O O O O O Si O Si Si O O Si O Si O O O O Si O O O O Si O O O Si O O Si O O Si O O Si Si Si O O O O Hf O O Hf Hf O O O O O Hf O O O O O Hf O O O Hf O O O O O O Hf O O Hf Hf Hf O O O O O Hf O O Hf Hf Hf O O Hf O O Hf O O O O Hf Hf O O Hf O Hf O Hf Hf O Hf Hf O Sr In Sr Sr O O O Sr Sr O O O O Sr O O In", "tags": "11111010010010001101010101001101001111001001101010010010000111100101101111211121121112111212112221221111212212122111111222222121212211222212222211111111111111111", "positions_angstrom": [[9.05, 4.664, 11.732], [1.484, 8.899, 13.832], [5.693, 0.715, 11.981], [10.117, 9.995, 11.546], [8.019, 4.865, 12.929], [1.683, 9.349, 5.804], [9.179, 6.859, 9.465], [3.358, 4.165, 8.4], [4.925, 0.256, 5.562], [8.692, 8.246, 10.134], [9.61, 0.079, 5.989], [5.833, 0.377, 8.029], [6.177, 1.282, 13.485], [0.012, 7.313, 8.681], [5.95, 8.423, 5.232], [5.747, 9.278, 8.299], [8.621, 2.103, 9.874], [4.137, 7.444, 12.356], [7.364, 8.308, 6.077], [9.355, 1.17, 14.053], [2.105, 6.207, 7.648], [2.746, 4.661, 12.499], [8.967, 1.576, 5.811], [10.339, 1.711, 12.865], [4.511, 8.769, 7.353], [5.873, 9.314, 9.933], [7.072, 8.589, 7.66], [4.584, 9.181, 5.759], [10.171, 1.704, 10.198], [5.847, 0.156, 14.578], [1.116, 0.447, 8.109], [5.507, 2.698, 13.818], [8.209, 4.13, 6.501], [3.106, 8.949, 5.081], [3.237, 9.234, 10.712], [7.848, 1.492, 13.531], [7.673, 0.871, 10.333], [7.51, 9.404, 11.992], [8.014, 2.541, 6.733], [8.266, 6.064, 8.401], [10.433, 8.635, 14.038], [0.682, 6.831, 7.276], [0.907, 7.991, 6.198], [1.911, 0.93, 11.651], [9.002, 8.859, 11.58], [1.533, 2.036, 8.094], [0.292, 0.958, 11.504], [8.243, 2.182, 8.305], [1.572, 4.917, 10.022], [2.145, 10.183, 7.116], [6.48, 2.259, 6.325], [2.671, 0.232, 10.386], [10.131, 0.107, 7.546], [10.202, 5.732, 6.62], [9.269, 5.911, 10.731], [7.892, 6.78, 5.907], [8.597, 5.654, 6.851], [3.987, 2.076, 7.134], [8.492, 9.428, 5.669], [0.149, 4.605, 12.276], [3.145, 7.62, 11.096], [3.571, 6.622, 9.806], [8.454, 3.461, 10.746], [5.31, 1.259, 6.766], [0.48, 10.253, 5.11], [3.463, 1.467, 9.609], [3.064, 2.584, 8.332], [1.36, 10.284, 9.526], [9.464, 7.951, 12.859], [2.675, 5.5, 8.967], [6.61, 10.354, 10.973], [1.55, 5.273, 11.635], [5.088, 8.128, 18.387], [3.738, 8.516, 16.197], [1.763, 9.24, 22.105], [8.527, 10.422, 18.101], [6.893, 9.246, 18.261], [7.258, 7.765, 19.544], [8.761, 9.24, 22.104], [3.288, 9.17, 18.101], [0.798, 6.642, 16.559], [3.513, 8.913, 23.918], [0.114, 5.225, 20.273], [1.854, 5.602, 18.16], [6.739, 3.492, 16.726], [1.759, 1.267, 21.904], [0.087, 4.238, 18.423], [6.797, 5.378, 20.265], [5.18, 5.52, 18.076], [5.262, 3.988, 22.104], [4.826, 2.887, 18.849], [8.763, 3.991, 22.107], [5.112, 6.713, 19.867], [5.314, 0.141, 18.079], [3.512, 1.22, 23.858], [0.011, 6.473, 23.868], [3.514, 10.352, 22.387], [7.19, 2.371, 19.656], [7.012, 6.471, 23.863], [1.763, 3.991, 22.102], [1.917, 3.181, 19.171], [6.963, 10.429, 20.246], [3.504, 0.365, 20.205], [5.372, 1.214, 19.797], [0.015, 3.662, 23.917], [10.275, 7.895, 20.278], [5.262, 7.767, 23.494], [0.011, 10.354, 22.388], [6.718, 4.007, 18.591], [7.011, 3.662, 23.919], [8.605, 4.627, 18.603], [0.011, 8.915, 23.917], [8.76, 1.268, 21.907], [10.135, 2.235, 18.73], [3.393, 4.25, 18.282], [10.116, 7.835, 15.411], [10.022, 6.561, 18.154], [8.785, 1.084, 19.709], [8.822, 6.544, 19.776], [8.761, 7.768, 23.494], [8.763, 6.519, 21.91], [3.514, 6.471, 23.866], [5.262, 2.516, 23.493], [5.26, 1.266, 21.907], [0.012, 1.221, 23.86], [1.666, 1.281, 19.691], [7.01, 8.913, 23.918], [3.187, 7.975, 19.827], [5.26, 6.514, 21.91], [1.525, 8.207, 17.799], [8.762, 2.516, 23.493], [1.761, 7.768, 23.497], [0.06, 0.194, 20.275], [3.668, 5.334, 20.232], [0.012, 5.106, 22.394], [5.263, 9.238, 22.101], [3.513, 5.105, 22.392], [7.013, 1.22, 23.864], [1.387, 6.998, 19.744], [7.013, 5.103, 22.392], [1.761, 6.519, 21.913], [1.762, 2.516, 23.49], [7.013, 10.354, 22.39], [3.512, 3.662, 23.917], [5.216, 4.928, 12.878], [3.215, 7.68, 14.264], [6.968, 8.541, 14.26], [1.694, 3.796, 14.625], [2.127, 0.376, 17.963], [0.085, 4.651, 16.393], [2.103, 6.176, 15.131], [0.016, 10.338, 16.826], [8.432, 4.003, 15.237], [9.568, 10.057, 14.343], [3.252, 3.554, 16.48], [1.692, 6.954, 11.57], [7.066, 8.214, 16.586], [4.999, 1.888, 16.215], [9.792, 1.938, 15.373], [5.263, 6.656, 14.589], [5.303, 7.02, 16.561]]}, "structure_after_r2SCAN": {"cell_angstrom": [10.5, 10.5, 29.0], "elements": "Si O O O O Si Si O O O Si O Si O O Si Si O Si Si O O O O O O O Si O O Si O O O O O O O Si O Si Si O O Si O Si O O O O Si O O O O Si O O O Si O O Si O O Si O O Si Si Si O O O O Hf O O Hf Hf O O O O O Hf O O O O O Hf O O O Hf O O O O O O Hf O O Hf Hf Hf O O O O O Hf O O Hf Hf Hf O O Hf O O Hf O O O O Hf Hf O O Hf O Hf O Hf Hf O Hf Hf O Sr In Sr Sr O O O Sr Sr O O O O Sr O O In", "tags": "11111010010010001101010101001101001111001001101010010010000111100101101111211121121112111212112221221111212212122111111222222121212211222212222211111111111111111", "positions_angstrom": [[8.926, 4.653, 11.72], [1.192, 8.73, 13.902], [5.548, 0.675, 11.942], [10.024, 9.934, 11.564], [7.9, 4.817, 12.924], [1.683, 9.349, 5.804], [9.163, 6.868, 9.468], [3.358, 4.165, 8.4], [4.925, 0.256, 5.562], [8.632, 8.25, 10.106], [9.61, 0.079, 5.989], [5.833, 0.377, 8.029], [6.006, 1.198, 13.471], [0.012, 7.313, 8.681], [5.95, 8.423, 5.232], [5.747, 9.278, 8.299], [8.55, 2.085, 9.89], [3.966, 7.437, 12.442], [7.364, 8.308, 6.077], [9.139, 1.041, 14.066], [2.105, 6.207, 7.648], [2.58, 4.61, 12.508], [8.967, 1.576, 5.811], [10.217, 1.604, 12.958], [4.511, 8.769, 7.353], [5.807, 9.291, 9.922], [7.072, 8.589, 7.66], [4.584, 9.181, 5.759], [10.086, 1.678, 10.269], [5.656, 0.04, 14.518], [1.116, 0.447, 8.109], [5.354, 2.611, 13.834], [8.209, 4.13, 6.501], [3.106, 8.949, 5.081], [3.164, 9.223, 10.743], [7.67, 1.42, 13.474], [7.579, 0.863, 10.331], [7.391, 9.37, 11.989], [8.014, 2.541, 6.733], [8.266, 6.064, 8.401], [10.137, 8.487, 14.073], [0.682, 6.831, 7.276], [0.907, 7.991, 6.198], [1.813, 0.901, 11.679], [8.882, 8.819, 11.587], [1.533, 2.036, 8.094], [0.186, 0.903, 11.568], [8.243, 2.182, 8.305], [1.537, 4.898, 9.983], [2.145, 10.183, 7.116], [6.48, 2.259, 6.325], [2.61, 0.23, 10.42], [10.131, 0.107, 7.546], [10.202, 5.732, 6.62], [9.182, 5.912, 10.73], [7.892, 6.78, 5.907], [8.597, 5.654, 6.851], [3.987, 2.076, 7.134], [8.492, 9.428, 5.669], [0.031, 4.543, 12.2], [3.048, 7.607, 11.133], [3.532, 6.613, 9.847], [8.344, 3.458, 10.719], [5.31, 1.259, 6.766], [0.48, 10.253, 5.11], [3.42, 1.47, 9.64], [3.064, 2.584, 8.332], [1.323, 10.282, 9.524], [9.275, 7.831, 12.816], [2.675, 5.5, 8.967], [6.521, 10.338, 10.973], [1.43, 5.235, 11.6], [4.534, 7.854, 18.449], [3.27, 8.283, 16.244], [1.154, 8.905, 22.108], [7.939, 10.175, 18.105], [6.333, 8.976, 18.29], [6.72, 7.459, 19.518], [8.153, 8.905, 22.106], [2.732, 8.903, 18.175], [0.264, 6.392, 16.579], [2.904, 8.579, 23.92], [-0.462, 4.9, 20.26], [1.296, 5.31, 18.153], [6.229, 3.141, 16.762], [1.15, 0.932, 21.906], [-0.48, 3.955, 18.397], [6.203, 5.066, 20.272], [4.612, 5.229, 18.071], [4.653, 3.653, 22.106], [4.248, 2.598, 18.859], [8.154, 3.657, 22.109], [4.514, 6.398, 19.885], [4.739, -0.137, 18.074], [2.903, 0.886, 23.86], [-0.598, 6.138, 23.871], [2.905, 10.018, 22.39], [6.59, 2.077, 19.694], [6.404, 6.137, 23.866], [1.154, 3.657, 22.104], [1.346, 2.875, 19.117], [6.358, 10.119, 20.243], [2.904, 0.034, 20.188], [4.772, 0.917, 19.801], [-0.594, 3.327, 23.919], [9.72, 7.566, 20.29], [4.653, 7.433, 23.496], [-0.598, 10.02, 22.39], [6.148, 3.704, 18.61], [6.402, 3.327, 23.921], [8.033, 4.336, 18.598], [-0.598, 8.581, 23.919], [8.151, 0.933, 21.909], [9.554, 1.959, 18.793], [2.827, 3.942, 18.252], [9.698, 7.72, 15.428], [9.456, 6.274, 18.133], [8.192, 0.802, 19.731], [8.26, 6.235, 19.777], [8.153, 7.433, 23.497], [8.155, 6.184, 21.912], [2.905, 6.137, 23.868], [4.653, 2.181, 23.496], [4.651, 0.932, 21.91], [-0.597, 0.887, 23.862], [1.052, 0.994, 19.702], [6.402, 8.578, 23.92], [2.63, 7.668, 19.878], [4.651, 6.18, 21.912], [1.005, 7.912, 17.827], [8.153, 2.182, 23.495], [1.152, 7.434, 23.5], [-0.545, -0.117, 20.272], [3.061, 5.021, 20.221], [-0.596, 4.772, 22.397], [4.654, 8.903, 22.104], [2.904, 4.771, 22.395], [6.404, 0.886, 23.867], [0.84, 6.667, 19.779], [6.404, 4.769, 22.394], [1.152, 6.184, 21.915], [1.154, 2.182, 23.492], [6.405, 10.02, 22.393], [2.903, 3.328, 23.92], [4.968, 4.788, 12.86], [2.826, 7.426, 14.306], [6.529, 8.329, 14.22], [1.247, 3.643, 14.594], [1.532, 0.088, 17.994], [-0.444, 4.417, 16.36], [1.6, 5.988, 15.138], [-0.548, 10.038, 16.889], [7.898, 3.708, 15.234], [9.297, 9.926, 14.302], [2.751, 3.247, 16.443], [1.581, 6.917, 11.54], [6.536, 8.003, 16.569], [4.516, 1.584, 16.173], [9.463, 1.761, 15.436], [4.836, 6.385, 14.637], [4.805, 6.781, 16.608]]}, "run_times": ["melt and quench of 2 cells with the learned potential PET-MAD, 64 runs (161 atoms): 3,834 to 8,552 s each on 4 vCPUs (AMD EPYC).", "r²SCAN relaxation, 128 runs (161 atoms): 103 to 1,333 s each on 16 vCPUs (AMD EPYC, Intel Xeon).", "HSE06 single point, 4 runs (161 atoms): 414 to 574 s each on 16 vCPUs (AMD EPYC)."]}